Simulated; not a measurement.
{"formula": "SrPd3Sb2", "space_group": "C2/m", "property": "Mössbauer parameters", "of": {"nucleus": "121Sb"}, "method": {"name": "r²SCAN", "program": "dft", "known_error": "In our tests its isomer shifts missed 16 measured ones by 0.5 mm/s on average, and its quadrupole couplings missed 83 measured ones of various elements, three of them Sb's, by 10% in the median."}, "notes": ["The parameters are for atoms at rest. Velocities are for the γ ray of 37.13 keV. The coupling is eQVzz, for the ground level's tabulated quadrupole moment Q of −543 mb (Stone, IAEA, INDC(NDS)-0833, 2021). A site's number counts its element's sites in the structure's order.", "The isomer shift is against InSb, from the density at the nucleus by a straight line that is fitted to the measured shifts of 16 sites. In our tests that line put InSb itself at +0.47 mm/s, and not at zero. How well it ranks similar crystals hasn't been tested.", "Spin–orbit coupling is left out, which can move the gradients at and beside Sb. In our tests it moved some heavy elements' by next to nothing, and Bi's in Bi₂Se₃ by over half."], "values": {"sites": {"Sb1": {"isomer_shift_mm_per_s": 1.18, "quadrupole_coupling_mm_per_s": 2.61, "Vzz_1e21_V_per_m2": -5.95, "asymmetry": 0.18, "Vzz_axis": "at 59° to its shortest bond (to Pd)"}, "Sb2": {"isomer_shift_mm_per_s": 1.57, "quadrupole_coupling_mm_per_s": 1.64, "Vzz_1e21_V_per_m2": -3.73, "asymmetry": 0.66, "Vzz_axis": "at 79° to its shortest bond (to Pd)"}, "Sb3": {"isomer_shift_mm_per_s": 1.18, "quadrupole_coupling_mm_per_s": -5.47, "Vzz_1e21_V_per_m2": 12.5, "asymmetry": 0.29, "Vzz_axis": "towards a neighbouring Pd"}}, "mean_isomer_shift_mm_per_s": 1.31}, "structure": {"cell": {"a": 17.672, "b": 4.349, "c": 10.565, "beta": 106.72}, "sites": [["Sr", "2a", 0, 0, 0], ["Sr", "4i", 0.1573, 0, 0.702], ["Pd", "2d", 0, 0.5, 0.5], ["Pd", "4i", 0.0517, 0, 0.3226], ["Pd", "4i", 0.2186, 0, 0.3905], ["Pd", "4i", 0.3253, 0, 0.0376], ["Pd", "4i", 0.3753, 0, 0.8041], ["Sb", "4i", 0.1986, 0, 0.1263], ["Sb", "4i", 0.3613, 0, 0.5497], ["Sb", "4i", 0.4662, 0, 0.227]], "relaxed_in": "r²SCAN", "starting_structure": "a calculated one from the Alexandria database"}, "ground_state": {"method": "r²SCAN", "program": "dft", "energy_above_hull_meV_per_atom": 0, "magnetic_order": "none"}, "notes_on_the_results": {"notes": ["By Löwdin's projections, Sb1's valence shell holds 1.53 s and 3.51 p electrons, of which the p orbital along the axis of Vzz holds 1.22 electrons, and the two across it 1.14 each on average; Sb2's valence shell holds 1.51 s and 3.46 p electrons, of which the p orbital along the axis of Vzz holds 1.17 electrons, and the two across it 1.15 each on average; Sb3's valence shell holds 1.49 s and 3.59 p electrons, of which the p orbital along the axis of Vzz holds 1.10 electrons, and the two across it 1.24 each on average. These counts move charge from anions to cations, so they compare only between sites with like neighbours, and to about 0.03 electron. In our tests an imbalance of under 0.2 electron followed the gradient poorly. In a few test crystals an s electron was worth about −19 mm/s of shift, and a p electron +1."]}, "run_times": {"this_property": ["r²SCAN single point with electric field gradients, 2 runs (18 atoms): 20 s (288 k-points) and 63 s (480 k-points) on 16 vCPUs.", "r²SCAN single point (18 atoms, 288 k-points): 57 s on 16 vCPUs (Intel Xeon).", "Together these used 37 vCPU-minutes."]}}